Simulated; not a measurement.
{"formula": "Ba5VN5", "space_group": "C2/m", "property": "electric field gradients and quadrupole couplings", "method": {"name": "r²SCAN+rVV10", "program": "dft", "known_error": "In our tests on 74 crystals, none a known magnet or with a U, 83 quadrupole couplings lay typically 10% from the measured ones, but small ones can be far off, and in four salts with nearly degenerate d orbitals Fe's Mössbauer splittings were mostly 1.6 to 3 times too large."}, "notes": ["The gradients are for atoms at rest. Vzz is the tensor's principal value of largest size. A coupling is the size of eQVzz/h, for the isotope's tabulated quadrupole moment Q (Stone, IAEA, INDC(NDS)-0833, 2021). A site's number counts its element's sites in the structure's order.", "The gradients are those of the magnetic state, whose order, uneven filling of the orbitals or slight distortion can give a site a gradient or an asymmetry that the structure's symmetry forbids. Where it makes a site's atoms differ, the largest is given. An NQR line leaves out the hyperfine field of that order, which would split it."], "caution": "Some of these results are doubtful; see the notes after them.", "values": {"sites": {"Ba1": {"Vzz_1e21_V_per_m2": -16.0, "asymmetry": 0.76, "isotope": "137Ba", "quadrupole_coupling_size_MHz": 91.4, "highest_NQR_line_MHz": 49.9}, "Ba2": {"Vzz_1e21_V_per_m2": 14.6, "asymmetry": 0.16, "isotope": "137Ba", "quadrupole_coupling_size_MHz": 83.2, "highest_NQR_line_MHz": 41.8}, "Ba3": {"Vzz_1e21_V_per_m2": -20.9, "asymmetry": 0.94, "isotope": "137Ba", "quadrupole_coupling_size_MHz": 119, "highest_NQR_line_MHz": 68.0}, "Ba4": {"Vzz_1e21_V_per_m2": 16.7, "asymmetry": 0.61, "isotope": "137Ba", "quadrupole_coupling_size_MHz": 95.5, "highest_NQR_line_MHz": 50.6}, "V": {"Vzz_1e21_V_per_m2": 0.95, "asymmetry": 0.21, "Vzz_axis": "at 40° to its shortest bond (to N)", "isotope": "51V", "quadrupole_coupling_size_MHz": 1.19, "highest_NQR_line_MHz": 0.255}, "N1": {"Vzz_1e21_V_per_m2": 1.66, "asymmetry": 0.48, "isotope": "14N", "quadrupole_coupling_size_MHz": 0.82, "highest_NQR_line_MHz": 0.714}, "N2": {"Vzz_1e21_V_per_m2": -2.47, "asymmetry": 0.61, "isotope": "14N", "quadrupole_coupling_size_MHz": 1.22, "highest_NQR_line_MHz": 1.1}, "N3": {"Vzz_1e21_V_per_m2": -1.88, "asymmetry": 0.34, "isotope": "14N", "quadrupole_coupling_size_MHz": 0.931, "highest_NQR_line_MHz": 0.777}}}, "structure": {"cell": {"a": 10.561, "b": 11.84, "c": 9.427, "beta": 111.7}, "sites": [["Ba", "4i", 0.0822, 0, 0.1937], ["Ba", "4i", 0.3372, 0, 0.0014], ["Ba", "4i", 0.3948, 0, 0.6244], ["Ba", "8j", 0.1711, 0.2641, 0.7611], ["V", "4g", 0, 0.2415, 0], ["N", "4i", 0.3529, 0, 0.3144], ["N", "8j", 0.0646, 0.3292, 0.1691], ["N", "8j", 0.1336, 0.1484, 0.9916]], "relaxed_in": "r²SCAN+rVV10", "starting_structure": "a guess, made by putting other elements into another crystal's structure, and relaxing or resizing it with learned potentials"}, "ground_state": {"method": "r²SCAN+rVV10", "program": "dft", "energy_above_hull_meV_per_atom": 22, "magnetic_order": "ferrimagnetic", "kind_of_order_is_decided_in_this_method": false}, "notes_on_the_results": {"notes": ["By Löwdin's projections, V's d orbitals hold 3.55 electrons, and dxy + dx²−y² − (dxz + dyz)/2 − dz² is +0.03, with z along the axis of Vzz. These counts move charge from anions to cations, so they compare only between sites with like neighbours, and to about 0.03 electron. A positive imbalance makes Vzz more positive, but uneven p orbitals, which aren't counted, often outweigh it.", "At Ba1, Ba2, Ba3, Ba4, N1, N2 and N3, a coarser mesh of k-points may change the gradient by up to a quarter, or by 0.04 × 10²¹ V/m² where it is small.", "Where the asymmetry is near 1, Vzz's sign and axis say little.", "The remaining notes are on the crystal's structure and ground state.", "The magnetic order is undecided, since the lowest states are too close to rank with confidence. DFT often gives a metal weak moments that the real one lacks, so this one's may not be real.", "The ground state's bands, in r²SCAN+rVV10, touch or overlap only slightly, and that functional can close a real gap."]}, "run_times": {"this_property": ["r²SCAN+rVV10 single point with electric field gradients, 2 runs (22 atoms, spin-polarised): 90 s (192 k-points) and 2.5 min (360 k-points) on 16 vCPUs (AMD EPYC).", "r²SCAN+rVV10 single point (22 atoms, 240 k-points, spin-polarised): 2.5 min on 16 vCPUs (AMD EPYC).", "Together these used 1.7 vCPU-hours."]}}